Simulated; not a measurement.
{"formula": "Li5BiO5", "space_group": "C2/m", "property": "orbital make-up of the electronic states", "method": {"name": "r²SCAN, with Löwdin's projections of the states", "program": "our DFT code", "known_error": "In our tests on 61 crystals, our DFT code and VASP agreed within 0.05 eV on a centre and 1 point on a share nine times in ten, but another choice of orbitals often changes a share by 10 to 60% of itself, and typically moves a centre by 0.1 eV, or by 0.3 for an early metal's d and 0.7 for a metal's p."}, "notes": ["Our DFT code projects the states on free atoms' orbitals, made orthogonal by Löwdin's method, and our own script averages over energy, so counts and shares are approximate.", "A shell's centre is the mean energy of the middle 80% of its filled states, over all its element's atoms, and its marks are the means around their 10% and 90% points. Its count includes its share of the bonds, so a formally empty shell has one too.", "What a shell has below the lowest energy that is counted, as in the 2s bands of N, O and F, is left out, so its count can be short.", "Energies are from the valence-band top, and states are counted down to −12 eV, or −17 for Bi 6s. A shell may have gaps between its marks, so its centre is a mean and needn't be a level. Weight in a distant band can pull a mark far out, and the centre too.", "The shares of the highest filled and the lowest empty state are means over any states that are degenerate with them. Those within 0.3 eV can differ, since a flatter band nearby can outweigh that state.", "The rest of the states lies in shells that aren't named, such as most elements' outer s, or in no orbital, as between the atoms. Most metals' empty p shells aren't projected on, so their neighbours' counts and shares take in part of that weight.", "These states are calculated without spin–orbit coupling, which would split Bi 6p.", "The remaining notes are on the crystal's structure and ground state.", "The gap in r²SCAN is typically 20 to 30% too narrow, by our tests."], "structure": {"cell": {"a": 9.83, "b": 4.196, "c": 5.944, "beta": 109.45}, "sites": [["Li", "2a", 0, 0, 0], ["Li", "4i", 0.2878, 0, 0.1564], ["Li", "4i", 0.3111, 0, 0.64], ["Bi", "2c", 0, 0, 0.5], ["O", "2d", 0, 0.5, 0.5], ["O", "4i", 0.1492, 0, 0.3212], ["O", "4i", 0.1642, 0, 0.8259]], "relaxed_in": "r²SCAN", "starting_structure": "a calculated one from the Materials Project"}, "values": {"filled_shells": {"Bi 6s": {"electrons_per_atom": 0.9, "centre_eV": -8.36, "lower_mark_eV": -9.2, "upper_mark_eV": -6.7}, "Bi 6p": {"electrons_per_atom": 1.1, "centre_eV": -3.76, "lower_mark_eV": -5.1, "upper_mark_eV": -2.4}, "O 2p": {"electrons_per_atom": 5.2, "centre_eV": -1.61, "lower_mark_eV": -4.0, "upper_mark_eV": -0.4}}, "shares_within_0.3_eV_of_the_valence_band_top_percent": {"O 2p": 98, "the rest": 2}, "shares_within_0.3_eV_of_the_conduction_band_bottom_percent": {"O 2p": 52, "Bi 6s": 23, "the rest": 26}, "shares_of_the_highest_filled_state_percent": {"O 2p": 98, "the rest": 2}, "shares_of_the_lowest_empty_state_percent": {"O 2p": 48, "Bi 6s": 21, "the rest": 31}}, "ground_state": {"method": "r²SCAN", "program": "our DFT code", "energy_above_hull_meV_per_atom": 0, "magnetic_order": "none"}, "notes_on_the_results": {"notes": ["The remaining notes are on the crystal's structure and ground state.", "The crystal's relaxation began in space group Cm with 11 atoms in the primitive cell, and ended within 0.03 Å of the higher symmetry of space group C2/m."]}, "run_times": {"this_property": ["Our DFT code, r²SCAN single point with density of states (11 atoms, 245 k-points, 2,250-point k-mesh for the density of states): 17 s on 16 vCPUs (AMD EPYC)."]}}